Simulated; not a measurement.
{"formula": "LaAu2Ge2", "space_group": "I4/mmm", "property": "formation and cohesive energy", "units": {"formation energy": "eV per atom", "cohesive energy": "eV per atom"}, "notes": ["These energies are for 0 K, without zero-point motion, and without spin–orbit coupling unless their method names it.", "The starting structure is a calculated one from the Alexandria database, with 5 atoms in the primitive cell.", "A method without structure_from relaxed the crystal itself. Its time sums all of its runs on this crystal, with any search of magnetic orders. A method with structure_from starts from that ground state, whose runs its time leaves out, and so does one with relaxed_again_from, which then relaxes the crystal by its own method. Runs on elements and free atoms, which many crystals share, are mostly left out too. Machines differ, so like runs' times can differ severalfold. K-points are counted before symmetry."], "calculated": {"the local density approximation": [{"method": "LDA", "program": "our DFT code", "notes": ["Its PAW files were made for PBE, and in tests two programs' LDA formation energies typically differed by 0.01 eV per atom, and by 0.02 in oxides."], "values": {"formation energy": -0.655}, "vCPU_hours": 0.063, "longest_run": "Our DFT code, LDA single point with band energies (5 atoms, 512 k-points, bands at 199 k-points): 12 s on 4 vCPUs (AMD EPYC)"}], "GGAs": [{"method": "AM05", "program": "VASP 6.6.1", "values": {"formation energy": -0.645}}, {"method": "BLYP", "program": "our DFT code", "values": {"formation energy": -0.546}, "vCPU_hours": 0.11, "longest_run": "Our DFT code, BLYP relaxation (5 atoms, 400 k-points, 7 steps): 16 s on 4 vCPUs (AMD EPYC)"}, {"method": "PBE", "program": "our DFT code", "values": {"formation energy": -0.611}, "vCPU_hours": 0.13, "longest_run": "Our DFT code, PBE single point (10 atoms, 144 k-points, spin-polarised, light settings): 17 s on 4 vCPUs (AMD EPYC)"}, {"method": "PBEsol", "program": "our DFT code", "values": {"formation energy": -0.651}, "vCPU_hours": 0.062, "longest_run": "Our DFT code, PBEsol relaxation (5 atoms, 400 k-points, 5 steps): 9 s on 4 vCPUs (AMD EPYC)"}, {"method": "revPBE", "program": "our DFT code", "values": {"formation energy": -0.597}, "vCPU_hours": 0.11, "longest_run": "Our DFT code, revPBE single point with band energies (5 atoms, 400 k-points, bands at 199 k-points): 14 s on 4 vCPUs (AMD EPYC)"}, {"method": "RPBE", "program": "our DFT code", "values": {"formation energy": -0.591}, "vCPU_hours": 0.13, "longest_run": "Our DFT code, RPBE single point (10 atoms, 144 k-points, spin-polarised, light settings): 27 s on 4 vCPUs (AMD EPYC)"}], "GGAs with dispersion forces": [{"method": "BEEF-vdW", "program": "VASP 6.6.1", "values": {"formation energy": -0.555}}, {"method": "optB86b-vdW", "program": "VASP 6.6.1", "values": {"formation energy": -0.626}}, {"method": "optB88-vdW", "program": "VASP 6.6.1", "values": {"formation energy": -0.605}}, {"method": "PBE+D3", "program": "our DFT code", "values": {"formation energy": -0.63}, "vCPU_hours": 0.062, "longest_run": "Our DFT code, PBE+D3 single point with band energies (5 atoms, 512 k-points, bands at 199 k-points): 10 s on 4 vCPUs (AMD EPYC)"}, {"method": "rev-vdW-DF2", "program": "VASP 6.6.1", "values": {"formation energy": -0.62}}, {"method": "revPBE+D3", "program": "our DFT code", "values": {"formation energy": -0.625}, "vCPU_hours": 0.088, "longest_run": "Our DFT code, revPBE+D3 relaxation (5 atoms, 864 k-points, 5 steps): 15 s on 4 vCPUs (AMD EPYC)"}, {"method": "rVV10", "program": "VASP 6.6.1", "values": {"formation energy": -0.562}}, {"method": "vdW-DF-cx", "program": "VASP 6.6.1", "values": {"formation energy": -0.642}}, {"method": "vdW-DF2", "program": "VASP 6.6.1", "values": {"formation energy": -0.505}}, {"method": "vdW-DF3-opt2", "program": "VASP 6.6.1", "values": {"formation energy": -0.622}}], "meta-GGAs": [{"method": "LAK", "program": "VASP 6.6.1", "values": {"formation energy": -0.532}, "notes_on_the_results": {"notes": ["Its formation energy is from double hcp La (space group P6_3/mmc, antiferromagnetic in LAK, unlike the real metal), fcc Au (space group Fm-3m) and Ge (space group Fd-3m)."]}}, {"method": "MS2", "program": "VASP 6.6.1", "values": {"formation energy": -0.664}}, {"method": "revTPSS", "program": "VASP 6.6.1", "notes": ["In our tests this functional took one or more elements, which it isn't run on, to energies that seem too low by over 0.1 eV per atom. A compound could do the same."], "values": {"formation energy": -0.655}}, {"method": "r²SCAN", "program": "our DFT code", "values": {"formation energy": -0.644, "cohesive energy": 4.35}, "vCPU_hours": 0.088, "longest_run": "Our DFT code, r²SCAN single point with density of states (5 atoms, 243 k-points, 1,944-point k-mesh for the density of states): 15 s on 4 vCPUs (AMD EPYC)"}, {"method": "r²SCAN", "program": "VASP 6.6.1", "values": {"formation energy": -0.649, "cohesive energy": 4.34}}, {"method": "r²SCAN+D3", "program": "our DFT code", "values": {"formation energy": -0.654}, "vCPU_hours": 0.074, "longest_run": "Our DFT code, r²SCAN+D3 single point (5 atoms, 400 k-points, spin-polarised, light settings): 12 s on 4 vCPUs (AMD EPYC)"}, {"method": "r²SCAN+D4", "program": "our DFT code", "values": {"formation energy": -0.646}, "vCPU_hours": 0.076, "longest_run": "Our DFT code, r²SCAN+D4 single point with band energies (5 atoms, 512 k-points, bands at 199 k-points): 11 s on 4 vCPUs (AMD EPYC)"}, {"method": "r²SCAN+rVV10", "program": "our DFT code", "values": {"formation energy": -0.652, "cohesive energy": 4.65}, "vCPU_hours": 0.094, "longest_run": "Our DFT code, r²SCAN+rVV10 single point with band energies (5 atoms, 512 k-points, bands at 199 k-points): 22 s on 4 vCPUs (AMD EPYC)"}, {"method": "SCAN", "program": "VASP 6.6.1", "values": {"formation energy": -0.785}}, {"method": "r²SCAN+rVV10, corrected for spin–orbit coupling", "program": "our DFT code", "structure_from": "r²SCAN+rVV10", "spin_orbit_shift_from": {"formation energy": "r²SCAN+rVV10+SOC in our DFT code"}, "values": {"formation energy": -0.662}, "vCPU_hours": 0.15, "longest_run": "Our DFT code, r²SCAN+rVV10+SOC single point with density of states (5 atoms, 243 k-points, 1,944-point k-mesh for the density of states): 33 s on 16 vCPUs (AMD EPYC)"}, {"method": "r²SCAN, corrected for spin–orbit coupling", "program": "our DFT code", "structure_from": "r²SCAN", "spin_orbit_shift_from": {"formation energy": "r²SCAN+SOC in our DFT code"}, "values": {"formation energy": -0.655}, "vCPU_hours": 0.12, "longest_run": "Our DFT code, r²SCAN+SOC single point with density of states (5 atoms, 243 k-points, 1,944-point k-mesh for the density of states): 28 s on 16 vCPUs (AMD EPYC)"}], "hybrid functionals": [{"method": "B3LYP", "program": "our DFT code", "values": {"formation energy": -0.579}, "vCPU_hours": 7.7, "longest_run": "Our DFT code, B3LYP relaxation (5 atoms, 147 k-points, 6 steps): 29 min on 16 vCPUs (AMD EPYC)"}, {"method": "HSE06", "program": "our DFT code", "values": {"formation energy": -0.66}, "vCPU_hours": 9.1, "longest_run": "Our DFT code, HSE06 relaxation (5 atoms, 147 k-points, 5 steps): 34 min on 16 vCPUs (AMD EPYC)"}, {"method": "HSE06+D3", "program": "our DFT code", "values": {"formation energy": -0.705}, "vCPU_hours": 3.4, "longest_run": "Our DFT code, HSE06+D3 relaxation (5 atoms, 147 k-points, 5 steps): 12 min on 16 vCPUs (AMD EPYC)"}, {"method": "HSEsol", "program": "our DFT code", "values": {"formation energy": -0.686}, "vCPU_hours": 10.0, "longest_run": "Our DFT code, HSEsol relaxation (5 atoms, 147 k-points, 5 steps): 37 min on 16 vCPUs (AMD EPYC)"}, {"method": "PBE0", "program": "our DFT code", "values": {"formation energy": -0.665}, "vCPU_hours": 11, "longest_run": "Our DFT code, PBE0 relaxation (5 atoms, 147 k-points, 4 steps): 40 min on 16 vCPUs (AMD EPYC)"}, {"method": "r²SCAN0", "program": "our DFT code", "values": {"formation energy": -0.697}, "vCPU_hours": 15, "longest_run": "Our DFT code, r²SCAN0 relaxation (5 atoms, 147 k-points, 4 steps): 54 min on 16 vCPUs (Intel Xeon)"}, {"method": "r²SCANh", "program": "our DFT code", "values": {"formation energy": -0.664}, "vCPU_hours": 4.9, "longest_run": "Our DFT code, r²SCANh relaxation (5 atoms, 147 k-points, 5 steps): 18 min on 16 vCPUs (AMD EPYC)"}, {"method": "HSE06, corrected for spin–orbit coupling", "program": "our DFT code", "structure_from": "HSE06", "spin_orbit_shift_from": {"formation energy": "r²SCAN+SOC in our DFT code"}, "values": {"formation energy": -0.671}, "vCPU_hours": 0.093, "longest_run": "Our DFT code, r²SCAN+SOC single point with density of states (5 atoms, 243 k-points, 1,944-point k-mesh for the density of states): 21 s on 16 vCPUs (Intel Xeon)"}]}, "without_a_value": [{"methods": ["OFR2 in VASP"], "why": "Our set-up doesn't run it."}]}